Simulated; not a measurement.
{"formula": "Cd2Nb2O7", "space_group": "Fd-3m", "property": "dielectric response", "method": {"name": "r²SCAN perturbation theory, at 0 K", "program": "dft", "known_error": "In our tests against measurements, in r²SCAN, electronic permittivities over 5, in transition metals' compounds, were typically 16% too high (12 crystals)."}, "notes": ["The indices and the reflectance, at normal incidence, hold well below the gap and above the vibrations, and the polarisability is by Clausius and Mossotti's relation.", "Tensors have x along a and y in the plane of a and b, and a Born tensor is that of the atom at its site's listed position, with a row for each direction of the field. An element's sites are numbered in the structure's order.", "The listed frequencies are harmonic, at Γ and transverse, with each degenerate set given once, and a negative one is imaginary. Stability away from Γ wasn't calculated.", "The remaining notes are on the crystal's structure and ground state.", "The gap in r²SCAN is typically 20 to 30% too narrow, by our tests."], "structure": {"origin_choice": 2, "cell": {"a": 10.389}, "sites": [["Cd", "16c", 0, 0, 0], ["Nb", "16d", 0.5, 0.5, 0.5], ["O", "8a", 0.125, 0.125, 0.125], ["O", "48f", 0.4317, 0.125, 0.125]], "relaxed_in": "r²SCAN", "starting_structure": "a measured one from the Crystallography Open Database"}, "values": {"static_permittivity": null, "electronic_permittivity": 5.84, "ionic_permittivity": null, "refractive_index": 2.42, "principal_refractive_indices": [2.416, 2.416, 2.416], "birefringence": 0.0, "reflectance_below_the_gap": 0.172, "electronic_polarisability_Å3_per_formula_unit": 20.6, "static_permittivity_tensor": null, "electronic_permittivity_tensor": [[5.84, 0, 0], [0, 5.84, 0], [0, 0, 5.84]], "born_charges_e": [{"site": "Cd", "mean": 2.55, "tensor": [[2.55, 0.03, 0.03], [0.03, 2.55, 0.03], [0.03, 0.03, 2.55]]}, {"site": "Nb", "mean": 8.52, "tensor": [[8.52, 0.55, 0.55], [0.55, 8.52, 0.55], [0.55, 0.55, 8.52]]}, {"site": "O1", "mean": -1.98}, {"site": "O2", "mean": -3.36, "tensor": [[-2.27, 0, 0], [0, -3.91, -2.41], [0, -2.41, -3.91]]}], "infrared_active_frequencies_cm-1": [-104, 69, 117, 212, 352, 394, 519], "permittivity_that_each_adds": null, "other_optical_frequencies_cm-1": [-62, 62, 67, 144, 194, 199, 206, 276, 306, 311, 333, 385, 449, 454, 494, 560, 610, 889], "highest_polar_longitudinal_frequency_cm-1": 750}, "ground_state": {"method": "r²SCAN", "program": "dft", "energy_above_hull_meV_per_atom": 13, "magnetic_order": "none"}, "notes_on_the_results": {"notes": ["The static permittivity is too unsure to count as a result. A vibration at Γ is imaginary, at 104i cm⁻¹, so in r²SCAN the crystal would distort, unless zero-point motion or heat holds it. The ions' response holds only at a minimum. Moving the atoms along the vibration at 104i cm⁻¹ would lower the space group to I4_1md, R3m or Ima2, or further, depending on how its components are combined. From the electrons and the real vibrations alone, the static permittivity would be 23.8. That leaves out a polar vibration that came out imaginary or at zero, so a real crystal's value may be far higher for a field along that vibration's dipole.", "The lowest optical vibration's kinetic energy is 51% O and 42% Nb, and the highest one's 100% O.", "By site, the lowest vibration's kinetic energy is 49% O2 and 42% Nb.", "The structure's symmetry forbids piezoelectricity."]}, "run_times": {"this_property": ["r²SCAN DFPT Γ-point phonons, permittivity and Born charges with their ground state (22 atoms, 3×3×3 k-mesh, further k-points of its own for the field's response): 54 s on 4 vCPUs (Intel Xeon 6975P-C)."]}}